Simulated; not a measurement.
{"formula": "InSb", "space_group": "P6_3mc", "property": "surface energy and band edges", "of": {"face": "(1 0 -1 0)", "termination": "InSb, with InSb at 1.33 Å beneath it as cut"}, "method": {"name": "r²SCAN+rVV10 on a slab, with HSE06 for the band edges that are marked so", "program": "dft", "known_error": "In our tests on ten faces, ionisation energies were on average 0.4 eV off in HSE06 and 0.8 in r²SCAN, and up to 1.1 and 1.7 too low (MgO), and seven faces' affinities 0.3 and 0.4 eV off on average, and up to 0.9 and 1.2; the surface energy is untested."}, "notes": ["The cut breaks 5.7 In–Sb (2.82 Å) bonds per nm², for the two new faces together.", "The slab is bare and stoichiometric. A learned potential (PET-OMat) chose its cut and starting positions, from which r²SCAN+rVV10 relaxed it, with its middle held. A reconstruction may have been missed.", "The remaining notes are on the crystal's structure and ground state.", "A real form can lie above another if it is made at high pressure or temperature. DFT can also misrank two forms, as r²SCAN puts rutile above anatase, and hcp Co above bcc.", "With spin–orbit coupling a gap in r²SCAN+rVV10 is usually too narrow, so it needn't be nearer the real one than the gap without."], "caution": "Some of these results are doubtful; see the notes after them.", "structure": {"cell": {"a": 4.597, "c": 7.575}, "sites": [["In", "2b", "1/3", "2/3", 0], ["Sb", "2b", "1/3", "2/3", 0.3737]], "relaxed_in": "r²SCAN+rVV10", "starting_structure": "a calculated one from the Materials Project", "slab": {"atoms": 24, "thickness_A": 23.9, "surface_cell": {"a": 4.6, "b": 7.57, "gamma": 90.0}}}, "values": {"surface_energy_J_per_m2": 0.48, "ionisation_energy_eV": 4.66, "electron_affinity_eV": 4.53, "ionisation_energy_hse06_eV": 4.77, "electron_affinity_hse06_eV": 4.4, "gap_at_face_eV": 0.13, "tensile_surface_stress_averaged_over_directions_N_per_m": 0.4, "outer_atoms_move_out_from_slab_middle_A": {"In": -0.64, "Sb": 0.32}}, "measured": ["Measured on InSb (cubic, F-43m): electron affinity 4.59 eV.", "Measured on InSb (zincblende, F-43m): electron affinity 4.59 eV (298 K).", "Measured on InSb (phase not stated): electron affinity 4.59 eV (77 K).", "Measured on InSb (F-43m): ionisation energy 4.77 eV.", "Measured on InSb (F-43m): ionisation energy 4.9 eV."], "ground_state": {"method": "r²SCAN+rVV10", "program": "dft", "energy_above_hull_meV_per_atom": 9, "magnetic_order": "none"}, "notes_on_the_results": {"notes": ["The values leave out spin–orbit coupling, which takes the crystal's gap from 0.13 to 0.00 eV, and can move both band edges. If it inverts the bands, the real face may have states that cross the gap.", "The remaining notes are on the crystal's structure and ground state.", "The crystal lies 9 meV per atom above another structure of this formula, a measured one (COD 9008853) in space group F-43m.", "In r²SCAN+rVV10, a gap as narrow as this crystal's is often half the real one, or less."]}, "run_times": {"this_property": ["The learned potential PET-OMat, first guess at the structure, which DFT may not use (4 atoms): 11 s on 4 vCPUs (AMD EPYC).", "The learned potential PET-OMat, screening and relaxations of candidate slabs, 4 runs (at most 128 atoms): from 29 s (1 face) to 3.3 min (12 faces) on 16 vCPUs (AMD EPYC), summing to 5.0 min.", "r²SCAN+rVV10 relaxation in a fixed cell, 6 runs (cell with vacuum): from 15 s (16 atoms, 15 k-points, 4 steps) to 2.8 min (44 atoms, 6 k-points, 5 steps) on 16 vCPUs, summing to 5.4 min.", "r²SCAN+rVV10 single point, 7 runs: from 10 s (4 atoms, 252 k-points) to 29 s (28 atoms, 9 k-points, cell with vacuum) on 4 vCPUs (AMD EPYC), summing to 2.1 min.", "r²SCAN+rVV10 single point, 11 runs: from 13 s (8 atoms, 756 k-points) to 80 s (24 atoms, 84 k-points, cell with vacuum) on 16 vCPUs (AMD EPYC), summing to 7.5 min.", "r²SCAN+rVV10 single point with band energies, 3 runs (cell with vacuum): from 57 s (24 atoms, 28 k-points, bands at 22 k-points) to 88 s (40 atoms, 16 k-points, bands at 16 k-points) on 16 vCPUs (AMD EPYC), summing to 3.9 min.", "r²SCAN+rVV10 single point with band energies, 2 runs (4 atoms, bands at 1 k-point): 5 s (144 k-points) and 6 s (196 k-points) on 4 vCPUs (AMD EPYC).", "HSE06 single point (4 atoms, 144 k-points): 10 s on 16 vCPUs (AMD EPYC).", "HSE06 single point with band energies, 2 runs (4 atoms, 144 k-points, bands at 3 k-points): 22 to 23 s each on 16 vCPUs (AMD EPYC).", "HSE06 single point, 3 runs (cell with vacuum): from 3.9 min (16 atoms, 12 k-points) to 22 min (28 atoms, 6 k-points) on 16 vCPUs, summing to 40 min.", "Together these used 17 vCPU-hours.", "These runs were for 5 cuts of its faces together."]}}